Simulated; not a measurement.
{"formula": "MnAu6In", "space_group": "C2/m", "property": "orbital make-up of the electronic states", "method": {"name": "r²SCAN, with Löwdin's projections of the states", "program": "our DFT code", "known_error": "In our tests on 61 crystals, our DFT code and VASP agreed within 0.05 eV on a centre and 1 point on a share nine times in ten, but another choice of orbitals often changes a share by 10 to 60% of itself, and typically moves a centre by 0.1 eV, or by 0.3 for an early metal's d and 0.7 for a metal's p."}, "notes": ["Our DFT code projects the states on free atoms' orbitals, made orthogonal by Löwdin's method, and our own script averages over energy, so counts and shares are approximate.", "A shell's centre is the mean energy of the middle 80% of its filled states, over all its element's atoms, and its marks are the means around their 10% and 90% points. Its count includes its share of the bonds, so a formally empty shell has one too.", "Energies are from the Fermi level, and states are counted down to −12 eV, or −17 for In 5s and In 5p. A shell may have gaps between its marks, so its centre is a mean and needn't be a level. Weight in a distant band can pull a mark far out, and the centre too.", "Densities of states are of both spins, and are converged to about 5%, except beside narrow peaks and in dips. Those at the Fermi level are averaged over about 0.1 eV, so beside a steep edge they take in its tail.", "These states are calculated without spin–orbit coupling, which would split Au 5d and In 5p.", "The remaining notes are on the crystal's structure and ground state.", "r²SCAN can give a metal moments that are too large, or that the real one lacks, and can choose the wrong order."], "caution": "Some of these results are doubtful; see the notes after them.", "structure": {"cell": {"a": 9.264, "b": 4.099, "c": 8.283, "beta": 115.75}, "sites": [["Mn", "2a", 0, 0, 0], ["Au", "4i", 0.2424, 0, 0.3658], ["Au", "4i", 0.2571, 0, 0.8827], ["Au", "4i", 0.4976, 0, 0.2447], ["In", "2c", 0, 0, 0.5]], "relaxed_in": "r²SCAN", "starting_structure": "a calculated one from the Alexandria database"}, "values": {"filled_shells": {"Mn 3d": {"electrons_per_atom": 5.4, "centre_eV": -3.56, "lower_mark_eV": -5.6, "upper_mark_eV": -2.1}, "Au 5d": {"electrons_per_atom": 9.7, "centre_eV": -4.7, "lower_mark_eV": -6.5, "upper_mark_eV": -2.8}, "In 5s": {"electrons_per_atom": 1.4, "centre_eV": -6.13, "lower_mark_eV": -9.3, "upper_mark_eV": -0.9}, "In 5p": {"electrons_per_atom": 2.5, "centre_eV": -4.23, "lower_mark_eV": -7.7, "upper_mark_eV": -0.6}}, "states_at_the_fermi_level_per_eV_per_atom": 0.32, "mean_states_per_eV_per_atom_in_ranges_from_the_fermi_level": {"−1.5 to 0 eV": 0.31, "−0.3 to 0 eV": 0.33, "0 to 0.3 eV": 0.3, "0 to 1.5 eV": 0.32}, "shares_at_the_fermi_level_percent": {"Au 5d": 19, "In 5p": 17, "Mn 3d": 12, "In 5s": 6, "the rest": 46}, "states_at_the_fermi_level_per_eV_per_atom_of_its_element": {"Mn 3d": 0.3, "Au 5d": 0.082, "In 5s": 0.15, "In 5p": 0.43}}, "ground_state": {"method": "r²SCAN", "program": "our DFT code", "energy_above_hull_meV_per_atom": 16, "magnetic_order": "ferromagnetic", "kind_of_order_is_decided_in_this_method": false}, "notes_on_the_results": {"notes": ["Within 1.5 eV of the Fermi level the density of states, per eV and atom and averaged over about 0.1 eV, is highest (0.58) at the upper end of that range. Within 1.5 eV of the Fermi level it is lowest (0.23) at +0.75 eV.", "The rest of the states lies in shells that aren't named, such as most elements' outer s, or in no orbital, as between the atoms. At the Fermi level it is so large that the named shells are a poor description. Most metals' empty p shells aren't projected on, so their neighbours' counts and shares take in part of that weight.", "The remaining notes are on the crystal's structure and ground state.", "The magnetic order is undecided, since the lowest states are too close to rank with confidence."]}, "run_times": {"this_property": ["Our DFT code, r²SCAN single point with density of states (8 atoms, 10×10×10 k-mesh, 18×18×18 k-mesh for the density of states, spin-polarised): 3.6 min on 16 vCPUs (AMD EPYC)."]}}